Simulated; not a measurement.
{"formula": "CaRhSiN", "space_group": "P4/nmm", "property": "band gap", "method": {"name": "HSE06, without phonons or spin–orbit coupling", "program": "dft", "known_error": "In our tests HSE06 closed several narrow gaps, of up to 0.3 eV, and an optical one of 0.75 eV. A zero can also be false where the real crystal has a lower symmetry."}, "notes": ["The calculation keeps the crystal's symmetry, so it could miss a gap that needs orbitals or charges to order, or atoms to pair."], "structure": {"origin_choice": 2, "cell": {"a": 3.887, "c": 8.274}, "sites": [["Ca", "2c", 0.25, 0.25, 0.3591], ["Rh", "2a", 0.75, 0.25, 0], ["Si", "2c", 0.25, 0.25, 0.8427], ["N", "2c", 0.25, 0.25, 0.6398]], "relaxed_in": "r²SCAN", "starting_structure": "a guess, made by putting other elements into another crystal's structure, and relaxing or resizing it with learned potentials"}, "values": {"band_gap_eV": 0.0}, "ground_state": {"method": "r²SCAN", "program": "dft", "energy_above_hull_meV_per_atom": 0, "band_gap_eV": 0.0, "magnetic_order": "none"}, "run_times": {"this_property": ["HSE06 single point with band energies (8 atoms, 128 k-points, bands at 4 k-points): 16 s on 16 vCPUs (AMD EPYC).", "HSE06 single point (8 atoms, 128 k-points): 15 s on 16 vCPUs (AMD EPYC).", "Together these used 8.3 vCPU-minutes."]}}